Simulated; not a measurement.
{"formula": "CaC2O4·H2O", "space_group": "P2_1/c", "property": "Bader charges", "method": {"name": "r²SCAN+rVV10, with Bader's analysis of the density", "program": "our DFT code", "known_error": "In our tests on over 100 crystals, our DFT code's and VASP's mean charges of an element differed by 0.01 e in the median, and by about 0.3 e at most, in perchlorates, where our DFT code's match a calculation with all the electrons."}, "notes": ["A Bader charge is not an oxidation state: in a salt it's usually smaller, and in an alloy it also counts how the atoms share the space.", "Our own script averages the atoms' charges, and gives any maximum of the density on a bond between two like atoms of a non-metal or metalloid to those atoms.", "The remaining notes are on the crystal's structure and ground state.", "The gap in r²SCAN+rVV10 is typically 20 to 30% too narrow, by our tests."], "structure": {"cell": {"a": 6.237, "b": 14.452, "c": 10.051, "beta": 109.91}, "sites": [["Ca", "4e", 0.0129, 0.1229, 0.0655], ["Ca", "4e", 0.0474, 0.1235, 0.4495], ["H", "4e", 0.3838, 0.7233, 0.5886], ["H", "4e", 0.4634, 0.6183, 0.932], ["H", "4e", 0.4944, 0.1219, 0.7141], ["H", "4e", 0.4811, 0.6328, 0.5471], ["C", "4e", -0.0027, 0.5726, 0.7487], ["C", "4e", 0.0326, 0.1802, 0.7581], ["C", "4e", 0.4383, 0.6164, 0.3113], ["C", "4e", 0.4918, 0.1268, 0.3211], ["O", "4e", 0.0094, 0.5342, 0.6396], ["O", "4e", 0.0071, 0.5341, 0.8623], ["O", "4e", 0.0431, 0.2191, 0.649], ["O", "4e", 0.043, 0.2184, 0.8724], ["O", "4e", 0.2301, 0.6237, 0.2931], ["O", "4e", 0.2851, 0.119, 0.3049], ["O", "4e", 0.3502, 0.6466, 0.0655], ["O", "4e", 0.3846, 0.6564, 0.6006], ["O", "4e", 0.403, 0.1043, 0.0732], ["O", "4e", 0.4269, 0.1033, 0.615]], "relaxed_in": "r²SCAN+rVV10", "starting_structure": "a measured one from the Crystallography Open Database"}, "values": {"mean_charges_e": {"Ca": 1.67, "H": 0.63, "C": 1.75, "O": -1.28}, "mean_basin_volumes_Å3": {"Ca": 11.4, "H": 1.8, "C": 5.2, "O": 16.1}}, "ground_state": {"method": "r²SCAN+rVV10", "program": "our DFT code", "energy_above_hull_meV_per_atom": 36, "magnetic_order": "none"}, "run_times": {"this_property": ["Our DFT code, r²SCAN+rVV10 single point with Bader charges (80 atoms, 48 k-points): 53 s on 16 vCPUs (AMD EPYC)."]}}